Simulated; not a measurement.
{"formula": "K2Ag2BaCl6", "space_group": "C2/m", "property": "spin–orbit splittings at the band edges", "method": {"name": "r²SCAN with spin–orbit coupling", "program": "dft", "known_error": "In our tests on 11 semiconductors with no atom heavier than tellurium, r²SCAN's split-off energies were typically 5% under the measured ones (in Carrier and Wei, arXiv:cond-mat/0403409), while its gaps are usually too narrow, and its spin splittings have had only one test against measurement (Sakano et al., arXiv:1205.3005)."}, "notes": ["The bands, and so the gap, were made self-consistent with spin–orbit coupling, with no atom moved.", "The crystal has an inversion, which with time reversal keeps every level twofold, so no band's spins are split.", "Coordinates of k are in the reciprocal axes of the conventional cell.", "The remaining notes are on the crystal's structure and ground state.", "r²SCAN+rVV10 puts Cu's and Ag's filled d levels too high, so such a compound's gap is typically 1 to 2 eV too narrow, and can close."], "values": {"r²SCAN_gap_without_the_coupling_eV": 3.52, "r²SCAN_gap_with_the_coupling_eV": 3.5, "valence_top_at": "zone-boundary point k = (0, 0, 0.5)", "conduction_bottom_at": "Γ", "valence_spin_splitting_meV": 0, "valence_spin_splitting_coefficient_α_eV_Å": 0, "conduction_spin_splitting_meV": 0, "conduction_spin_splitting_coefficient_α_eV_Å": 0}, "structure": {"cell": {"a": 13.703, "b": 7.574, "c": 7.274, "beta": 115.84}, "sites": [["K", "4i", 0.2395, 0, 0.6669], ["Ag", "4i", 0.4335, 0, 0.2892], ["Ba", "2a", 0, 0, 0], ["Cl", "4i", 0.237, 0, 0.0862], ["Cl", "8j", 0.0793, 0.2621, 0.3496]], "relaxed_in": "r²SCAN+rVV10", "starting_structure": "a calculated one from the Alexandria database"}, "ground_state": {"method": "r²SCAN+rVV10", "program": "dft", "energy_above_hull_meV_per_atom": 107, "magnetic_order": "none"}, "notes_on_the_results": {"notes": ["Without the coupling, neither edge is a threefold level that lies clear of the other bands, so no split-off energy is given."]}, "run_times": {"this_property": ["r²SCAN single point, 2 runs (11 atoms): 9 s (30 k-points) and 19 s (120 k-points) on 4 vCPUs (Intel Xeon).", "r²SCAN single point with band energies (11 atoms, 30 k-points, bands at 81 k-points): 8 s on 16 vCPUs (Intel Xeon).", "r²SCAN single point with band energies (11 atoms, 30 k-points, bands at 20 k-points): 17 s on 4 vCPUs (Intel Xeon).", "r²SCAN+SOC single point with band energies (11 atoms, 30 k-points, with a search for the band edges over many further k-points): 40 s on 16 vCPUs (Intel Xeon).", "Together these used 16 vCPU-minutes."]}}